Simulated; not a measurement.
{"formula": "PtS", "space_group": "P4_2/mmc", "property": "point defect", "of": {"defect": "O on S's site"}, "method": {"name": "r²SCAN supercell at one k-point, searched from several starting structures in PBEsol, corrected for its size, and set against HSE06's band edges", "program": "VASP 6.6.1, with our DFT code for the band edges and the permittivity, and pydefect 0.10.1 for the correction", "known_error": "This sort of defect wasn't checked systematically, but donors' levels deeper than 0.1 eV were 0.4 eV from measured ones on average, and anion vacancies' 0.6 eV; formation energies were 0.5 eV off for Schottky and Frenkel pairs, nearly all in halides, and a like calculation of neutral oxygen vacancies was 0.8 eV off."}, "notes": ["Charges from +2 to −2 were calculated, in a supercell of 48 atoms whose images lie 9.9 Å apart. There, at one k-point, VASP relaxed twelve defect structures with PBEsol, and then, with r²SCAN, the best at each charge that the defect held. A relaxation stops, often at its first step in the second functional, once it is predicted to gain under 4 meV more in the first or 8 meV in the second, and that gain is counted. One that runs out of steps may have up to 50 meV left. The size correction (after Kumagai and Oba) uses a static permittivity of 12.3 to 16.5 by axis.", "O₂ is taken as no richer than at 1000 K and 1 bar, and all else is at 0 K.", "An electron that might trap itself beside it wasn't sought. Only the nearest neighbours are listed, so longer bonds may be left out."], "caution": "The crystal's structure or ground state is in some doubt; see the notes after the results.", "structure": {"cell": {"a": 3.495, "c": 6.112}, "sites": [["Pt", "2c", 0, 0.5, 0], ["S", "2e", 0, 0, 0.25]], "relaxed_in": "r²SCAN", "starting_structure": "a measured one from the Crystallography Open Database"}, "values": {"host_band_gap_eV": 1.66, "stable_charges": [0], "transition_levels": [], "formation_energy_with_fermi_level_at_valence_band_top_eV": {"0": 0.77}, "formation_energy_with_fermi_level_in_mid_gap_eV": 0.77, "growth_for_these_energies": {"favours_the_defect": "most", "chemical_potentials_from_elements_at_0_K_eV": {"O": -1.21, "S": -1.09}, "in_equilibrium_with": ["elemental Pt", "solid PtSO₄ from OQMD"]}}, "ground_state": {"method": "r²SCAN", "program": "our DFT code", "energy_above_hull_meV_per_atom": 0, "magnetic_order": "none"}, "notes_on_the_results": {"notes": ["Aligned by the mean electrostatic potential, HSE06's valence-band top lies 0.54 eV below r²SCAN's, and its conduction-band bottom 0.42 eV above r²SCAN's, whose gap is 0.70 eV with the supercell's settings. These values leave out spin–orbit coupling, which narrows the ground state's gap by 0.09 eV. Unless it is said below, a deep level stays put while those edges move, so its depth changes by that edge's shift.", "The defect is neutral at every Fermi level, with no level in the gap.", "At a charge of 0, it has 4 Pt at 2.23 Å, where S had 4 Pt at 2.32 Å.", "The remaining notes are on the crystal's structure and ground state.", "Learned potentials relaxed some other structures of this formula and put them higher, and DFT didn't calculate them, so one may still be lower.", "At its size, the gap in r²SCAN is typically 20 to 40% too narrow, by our tests, and can be under half the real one."]}, "run_times": {"this_property": ["Our DFT code, r²SCAN single point (4 atoms, 128 k-points): 1 s on 4 vCPUs (AMD EPYC).", "Our DFT code, HSE06 single point with band energies (4 atoms, 216 k-points, bands at 2 k-points): 30 s on 16 vCPUs (AMD EPYC).", "Our DFT code, r²SCAN single point with band energies (4 atoms, 405 k-points, bands at 4 k-points): 3 s on 4 vCPUs (AMD EPYC).", "Our DFT code, r²SCAN DFPT Γ-point phonons, permittivity and Born charges with their ground state (4 atoms, 486 k-points, 800-point k-mesh for the field's response in a reduced basis): 63 s on 16 vCPUs (AMD EPYC).", "pydefect, finite-size charge corrections, 11 runs: 2 s each on 4 vCPUs (Intel Xeon), summing to 22 s.", "Its runs, timed or not, include those on the perfect crystal, and any on an element, but not those behind its hull of competing phases."]}}